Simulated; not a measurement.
{"formula": "Cr6CN3", "space_group": "R3", "property": "altermagnetism and spin splitting", "method": {"name": "r²SCAN", "program": "dft", "known_error": "Its classing of a given order agreed with a second analysis for all 137 antiferromagnets in our tests, so it is as sure as the calculated order and structure."}, "notes": ["The remaining notes are on the crystal's structure and ground state.", "r²SCAN can give a metal moments that are too large, or that the real one lacks, and can choose the wrong order.", "r²SCAN puts the magnetic metals Cr, Fe and Co too low in energy beside many of their compounds, so this crystal's energy above the hull may be too high."], "caution": "The crystal's structure or ground state is in some doubt; see the notes after the results.", "structure": {"cell": {"a": 4.883, "c": 14.08}, "sites": [["Cr", "9b", -0.0021, 0.6779, 0], ["Cr", "9b", 0.0165, 0.3457, 0.1676], ["C", "3a", 0, 0, 0.9069], ["N", "3a", 0, 0, 0.0929], ["N", "3a", 0, 0, 0.4074], ["N", "3a", 0, 0, 0.5928]], "relaxed_in": "r²SCAN", "starting_structure": "a calculated one from the Alexandria database"}, "values": {"is_altermagnet": false, "largest_spin_moment_within_a_sphere_μB": 1.83}, "ground_state": {"method": "r²SCAN", "program": "dft", "energy_above_hull_meV_per_atom": 189, "magnetic_order": "antiferromagnetic"}, "notes_on_the_results": {"notes": ["In the calculated order, spins are opposed in 2/3 of the Cr2–Cr2 pairs at 2.70 Å and in 2/3 of the Cr1–Cr1 pairs at 2.72 Å. An element's sites are numbered as they come in the structure. The real crystal's pattern can be another.", "It isn't an altermagnet, since a translation takes one spin's atoms to the other's, which makes the two spins' bands the same at every k-point. None of the orders that were searched is one.", "The remaining notes are on the crystal's structure and ground state.", "A non-collinear magnetic order, of which none was calculated, is likely to be lower.", "In its magnetic order, a distortion strains the crystal by up to 1.3% and shifts atoms by up to 0.04 Å, which is averaged out in the structure that is given."]}}